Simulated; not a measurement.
{"series": "Ag adatoms on faces of Rh", "what_changes": "the face", "about": "These values are gathered from the members' own records, and the series may have further members that aren't given here. A pair of members is compared in the methods that have both. The methods disagree on it if two put it in opposite orders, each by more than any stated margin, and it's otherwise too close to tell if one is within that margin. Signs are counted likewise. A percentage is null where the mean size is within the margin. Agreement between methods doesn't show that they're right.", "quantities": [{"quantity": "barrier for hopping, in the easiest direction, in eV", "methods_and_checks": ["Plane-wave PAW in the DFT code. Sites and paths were searched on a learned potential that was corrected to each member's first method, and were converged in every semilocal one, while any hybrid's values are single points. A barrier for hopping is the highest saddle on the lowest route that was found from the adatom's lowest site to a copy of it, less that site's energy. On flat faces, mostly of metals, r²SCAN+rVV10's barriers have a median error of 26% against 87 measurements, which misses our mark of 20%."], "members": [{"member": "Rh(100)", "note": "Its own record lists a doubt.", "r²SCAN+rVV10": 0.48, "PBEsol": 0.506, "RPBE": 0.361}, {"member": "Rh(110)", "note": "Its own record lists a doubt.", "PBEsol": 0.481, "r²SCAN+rVV10": 0.425, "RPBE": 0.351}, {"member": "Rh(111)", "note": "Its own record lists a doubt.", "PBEsol": 0.092, "r²SCAN+rVV10": 0.086, "RPBE": 0.068}], "agreement": {"margin": 0.02, "all methods": {"on_each_member's_sign": {"agree": 3, "disagree": 0}, "on_each_pair's_order": {"agree": 2, "disagree": 0, "too_close_to_tell": 1}}, "PBEsol against r²SCAN+rVV10": {"on_each_member's_sign": {"agree": 3, "disagree": 0}, "on_each_pair's_order": {"agree": 3, "disagree": 0}, "mean_difference": 0.0293, "mean_absolute_difference_as_percent_of_the_mean_size": 8.9, "mean_absolute_difference_in_changes_between_members_as_percent_of_their_mean_size": 12.7}, "RPBE against r²SCAN+rVV10": {"on_each_member's_sign": {"agree": 3, "disagree": 0}, "on_each_pair's_order": {"agree": 2, "disagree": 0, "too_close_to_tell": 1}, "mean_difference": -0.0703, "mean_absolute_difference_as_percent_of_the_mean_size": 21.3, "mean_absolute_difference_in_changes_between_members_as_percent_of_their_mean_size": 25.6}}}, {"quantity": "adsorption energy, in eV", "methods_and_checks": ["Plane-wave PAW in the DFT code. Sites and paths were searched on a learned potential that was corrected to each member's first method, and were converged in every semilocal one, while any hybrid's values are single points. An adsorption energy is from the clean slab and the free atom, and is negative where the atom binds. Against 26 measured adsorption energies of metal atoms, nearly all on metals, r²SCAN+rVV10's median error is 26% (0.53 eV; always guessing the measured median gives 15%), and it binds too strongly in 21. That misses our mark of 10%."], "members": [{"member": "Rh(100)", "note": "Its own record lists a doubt.", "r²SCAN+rVV10": -3.245, "PBEsol": -3.153, "RPBE": -2.25}, {"member": "Rh(110)", "note": "Its own record lists a doubt.", "PBEsol": -3.298, "r²SCAN+rVV10": -3.293, "RPBE": -2.309}, {"member": "Rh(111)", "note": "Its own record lists a doubt.", "PBEsol": -2.789, "r²SCAN+rVV10": -2.864, "RPBE": -1.967}], "agreement": {"margin": 0.02, "all methods": {"on_each_member's_sign": {"agree": 3, "disagree": 0}, "on_each_pair's_order": {"agree": 3, "disagree": 0}}, "PBEsol against r²SCAN+rVV10": {"on_each_member's_sign": {"agree": 3, "disagree": 0}, "on_each_pair's_order": {"agree": 3, "disagree": 0}, "mean_difference": 0.054, "mean_absolute_difference_as_percent_of_the_mean_size": 1.8, "mean_absolute_difference_in_changes_between_members_as_percent_of_their_mean_size": 22.6}, "RPBE against r²SCAN+rVV10": {"on_each_member's_sign": {"agree": 3, "disagree": 0}, "on_each_pair's_order": {"agree": 3, "disagree": 0}, "mean_difference": 0.959, "mean_absolute_difference_as_percent_of_the_mean_size": 30.6, "mean_absolute_difference_in_changes_between_members_as_percent_of_their_mean_size": 22.8}}}]}